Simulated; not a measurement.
{"film": "amorphous In–Ga oxide (In:Ga = 1:2)", "defect": "an oxygen vacancy", "method": "Plane-wave PAW DFT in VASP 6.6.1, with the potentials In_d, Ga_d_GW, Zn, O and H, at 450 eV, in a periodic amorphous cell of about 72 metal atoms, made self-consistent at the one k-point (¼, ¼, ¼). Each run begins with a rough one in PBEsol, which in a charged cell gives a BRMIX warning, as it starts from neutral atoms. Every run is a single point at a structure that r²SCAN relaxed in our DFT code, in a cell that a learned potential had quenched. A defect's structure is a minimum from a search about one site. It needn't be the lowest there, nor its charge the stable one. The cell has one defect for about 100 O, and a uniform background cancels any charge. Its O are matched to the perfect film's by the least movement, which also names any vacant site, and a distance from the defect is from the nearest of that site and its H. The O K edge is the absorption of X-rays by one O's 1s electron, in the dipole approximation, as the mean of three polarisations. The cell is made self-consistent, without spin, with a whole 1s electron or half of one taken from that O and from the cell, in the meta-GGA r²SCAN or LAK. With that density held, the empty levels are found at four special k-points. A line's energy is its level, plus the cost in total energy of the whole hole in the same functional, plus one constant for each method, which puts crystalline ZnO's highest peak at 537.6 eV, the median of seven published spectra, which span 1.1 eV. Lines are Gaussians, 1 eV wide at half height, and there are no vibrations or excitations of a second electron. Everything is for 528 to 548 eV. The edge is where the cross-section first reaches 0.25 Mb, the mean energy is weighted by it, and a peak is a maximum that stands out by 3% of the highest. An initial-state shift is the depth of r²SCAN's 1s level with no hole, less the mean in the perfect cell. For that, the levels of the half of the atoms that lie furthest from the defect are aligned with the perfect cell's. The O is the hydroxyl's, or at a vacancy the one within 4 Å whose level the vacancy changes most, up or down. It's compared with the O at the same site of the perfect film. A film's spectrum would be the mean over all its O. In, Ga and Zn count as bonded to O within 2.65, 2.35 and 2.5 Å, and to H within 2.45, 2.2 and 2.25, and H to O within 1.3.", "film's_making": "The film is modelled by 8 cubic, periodic and stoichiometric cells of 180 atoms, with no surface and no hydrogen of their own. A learned potential cooled each from a melt, at 10 K/ps from 1,900 to 700 K, at no pressure. r²SCAN relaxed the cells to zero pressure, though a cube keeps a shear stress of about 1 GPa, and aged them: it put a vacancy (neutral, and +2) or a proton at each O, or a hydride beside each metal atom, relaxed, undid that and relaxed again, and kept any form that was over 0.04 eV lower with no O–O or metal–metal bond. A wider search can still find lower ones. A sputtered or ALD film isn't made so, and its structure may differ.", "known_errors": "At three sites in r²SCAN with a whole hole, a 3×3×3 mesh in place of the four k-points changed the cross-section by 1% on average, and moved the edge and peaks by at most 0.1 eV, though a faint peak can come or go. No larger cell was tried, and no second code has repeated a spectrum.", "lab_check": "Six measured peaks of crystalline β-Ga₂O₃, In₂O₃ and Mg(OH)₂ were compared with our nearest ones. On the scale that we had fixed beforehand, from the highest peaks of ZnO and MgO, r²SCAN's with a whole hole were 1.0 eV off on average, or 30% of the peaks' spacing, which misses our bar of 15%. That matched different peaks of MgO, so after seeing the spectra we set the scale here on ZnO alone. On it the miss is 0.5 eV (15%) with a whole hole in either functional, which is no fresh test. Half a hole does as well on the oxides, but gives no separate first peak in the hydroxide. The heights weren't checked, and we found no measured spectrum of a film like these or of a defect.", "series": "O K edges: oxygen vacancies in amorphous In–Ga oxide (In:Ga = 1:2)", "cell": {"name": "cell 8, site 95", "atoms_with_no_defect": "In24 Ga48 O108", "side_Å": 13.18, "film's_density_g/cm³": 5.82}, "charge": "0", "metals_about_the_vacant_site_in_the_perfect_film": "In2Ga", "atoms_within_4_Å_of_the_defect_or_described_below,_by_their_numbers_in_this_cell,_xyz_in_Å": "the vacant site: 0.00 0.00 0.00; In 16: -1.46 -0.07 0.70; Ga 41: -0.38 0.75 -1.57; In 17: 2.13 -1.62 0.30; O 82: -1.78 -2.22 0.15; O 87: 2.23 -0.86 -1.61; O 124: -0.57 -1.06 -2.62; O 132: 2.62 0.15 1.41; O 125: -1.09 -0.21 2.77; Ga 37: 1.95 1.93 1.29; O 102: 0.86 -2.32 1.75; O 86: 2.13 2.14 -0.48; O 95: 0.95 1.38 -2.71; O 134: -0.57 3.02 -0.96; Ga 62: -1.66 -2.28 -1.66; O 144: -2.23 1.80 1.65; O 152: -3.39 0.37 -0.07; O 103: 0.47 2.79 1.95; Ga 39: 1.18 -1.87 -2.74; O 176: -1.79 1.50 -2.72; Ga 46: 0.08 -1.51 3.28; O 106: 0.80 -3.30 -1.65; Ga 65: 1.16 3.26 -1.72; In 0: 3.09 1.10 -2.08; In 23: -1.31 3.56 1.01", "O": "atom 106", "is": "the most changed O within 4 Å", "neighbours_(and_how_many_O_each_metal_has)": "Ga at 1.82 Å (4 O), Ga at 1.84 Å (4 O)", "from_the_defect_Å": 3.78, "in_the_perfect_film": "Ga at 1.85 Å (4 O), Ga at 1.89 Å (4 O), In at 2.45 Å (5 O)", "moved_from_there_Å": 0.47, "initial-state_shift_in_r²SCAN_eV": -0.14, "of_which_the_change_from_the_perfect_film_eV": -0.46, "absorption_in_the_perfect_film": {"cross-section_in_Mb_at_every_0.5_eV_from_528_eV": {"r²SCAN, whole hole": "0.00 0.00 0.00 0.00 0.00 0.00 0.02 0.07 0.17 0.42 0.81 1.15 1.20 1.02 0.95 1.01 0.90 0.79 0.82 0.77 0.68 0.58 0.50 0.47 0.41 0.36 0.35 0.37 0.39 0.41 0.41 0.40 0.38 0.35 0.36 0.38 0.40 0.39 0.38 0.38 0.37", "r²SCAN, half a hole": "0.00 0.00 0.00 0.00 0.00 0.01 0.04 0.09 0.20 0.37 0.62 0.90 1.01 0.96 1.06 1.17 1.11 1.07 1.10 1.05 0.92 0.79 0.73 0.63 0.56 0.48 0.45 0.45 0.48 0.51 0.51 0.48 0.43 0.43 0.43 0.45 0.46 0.45 0.43 0.42 0.41", "LAK, whole hole": "0.00 0.00 0.00 0.00 0.00 0.00 0.03 0.07 0.18 0.45 0.83 1.14 1.18 0.98 0.91 0.97 0.89 0.80 0.78 0.70 0.62 0.54 0.48 0.45 0.39 0.36 0.36 0.39 0.40 0.40 0.39 0.38 0.38 0.35 0.36 0.38 0.39 0.38 0.37 0.37 0.37"}, "peaks_in_eV_(and_Mb)": {"r²SCAN, whole hole": "533.8 (1.22), 535.5 (1.01), 542.8 (0.41)", "r²SCAN, half a hole": "533.9 (1.01), 535.5 (1.17), 542.8 (0.52)", "LAK, whole hole": "533.8 (1.21), 535.5 (0.97), 542.0 (0.40)"}, "edge_eV": {"r²SCAN, whole hole": 532.21, "r²SCAN, half a hole": 532.17, "LAK, whole hole": 532.16}, "mean_energy_eV": {"r²SCAN, whole hole": 538.4, "r²SCAN, half a hole": 538.73, "LAK, whole hole": 538.39}}, "absorption_with_the_defect": {"cross-section_in_Mb_at_every_0.5_eV_from_528_eV": {"r²SCAN, whole hole": "0.00 0.00 0.00 0.00 0.00 0.01 0.05 0.13 0.29 0.55 0.80 0.94 0.91 0.88 0.92 0.96 0.92 0.89 0.88 0.79 0.69 0.62 0.60 0.56 0.48 0.39 0.32 0.30 0.31 0.35 0.35 0.35 0.33 0.32 0.30 0.30 0.31 0.32 0.34 0.38 0.41", "r²SCAN, half a hole": "0.00 0.00 0.00 0.00 0.00 0.03 0.07 0.15 0.27 0.43 0.62 0.73 0.80 0.90 0.96 1.03 1.05 1.13 1.22 1.10 0.89 0.81 0.78 0.75 0.69 0.54 0.43 0.41 0.44 0.45 0.44 0.41 0.39 0.37 0.35 0.35 0.36 0.36 0.39 0.41 0.41", "LAK, whole hole": "0.00 0.00 0.00 0.00 0.00 0.01 0.06 0.14 0.32 0.58 0.81 0.93 0.87 0.83 0.90 0.98 0.94 0.89 0.83 0.73 0.64 0.57 0.56 0.54 0.47 0.39 0.33 0.31 0.32 0.33 0.33 0.33 0.32 0.32 0.30 0.29 0.30 0.31 0.34 0.38 0.40"}, "peaks_in_eV_(and_Mb)": {"r²SCAN, whole hole": "533.6 (0.94), 535.5 (0.96), 542.9 (0.35)", "r²SCAN, half a hole": "537.0 (1.22), 542.4 (0.45)", "LAK, whole hole": "533.5 (0.93), 535.6 (0.98)"}, "edge_eV": {"r²SCAN, whole hole": 531.9, "r²SCAN, half a hole": 531.93, "LAK, whole hole": 531.85}, "mean_energy_eV": {"r²SCAN, whole hole": 538.22, "r²SCAN, half a hole": 538.58, "LAK, whole hole": 538.19}}, "change_from_the_perfect_film_eV": {"edge": {"r²SCAN, whole hole": -0.31, "r²SCAN, half a hole": -0.24, "LAK, whole hole": -0.31}, "mean energy": {"r²SCAN, whole hole": -0.19, "r²SCAN, half a hole": -0.15, "LAK, whole hole": -0.2}}, "run_times": ["r²SCAN ground state, with core levels and field gradients, in VASP, 2 runs (179 to 180 atoms): 775 to 852 s each on 16 vCPUs (AMD EPYC).", "r²SCAN single point with a core hole, and its absorption at that density, in VASP, 2 runs (179 to 180 atoms): 2,660 to 3,916 s each on 16 vCPUs (AMD EPYC).", "r²SCAN single point with half a core hole, and its absorption at that density, in VASP, 2 runs (179 to 180 atoms): 2,512 to 2,871 s each on 16 vCPUs (AMD EPYC, Intel Xeon).", "LAK single point with a core hole, and its absorption at that density, in VASP, 2 runs (179 to 180 atoms): 1,939 to 2,038 s each on 16 vCPUs (AMD EPYC, Intel Xeon).", "LAK ground state, with core levels and field gradients, in VASP, 2 runs (179 to 180 atoms): 786 to 830 s each on 16 vCPUs (AMD EPYC, Intel Xeon)."]}